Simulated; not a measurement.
{"formula": "Ba2Au2SnP", "space_group": "P-6m2", "property": "Mössbauer parameters", "of": {"nucleus": "119Sn"}, "method": {"name": "r²SCAN", "program": "dft", "known_error": "In our tests its isomer shifts missed 27 measured ones by 0.12 mm/s on average, and its splittings were typically a quarter off, and too large for tin(II)."}, "notes": ["The parameters are for atoms at rest. Velocities are for the γ ray of 23.87 keV. The splitting has the sign of eQVzz, for the excited level's tabulated quadrupole moment Q of −132 mb (Stone, IAEA, INDC(NDS)-0833, 2021).", "The isomer shift is against CaSnO₃ or SnO₂, from the density at the nucleus by a straight line that is fitted to the measured shifts of 27 sites. How well it ranks similar crystals hasn't been tested.", "Spin–orbit coupling is left out, which can move the gradients at and beside Au and Sn. In our tests it moved some heavy elements' by next to nothing, and Bi's in Bi₂Se₃ by over half."], "values": {"sites": {"Sn": {"isomer_shift_mm_per_s": 1.88, "quadrupole_splitting_mm_per_s": 0.81, "Vzz_1e21_V_per_m2": -9.73, "asymmetry": 0, "Vzz_axis": "along c"}}}, "structure": {"cell": {"a": 4.592, "c": 9.555}, "sites": [["Ba", "2g", 0, 0, 0.2311], ["Au", "1c", "1/3", "2/3", 0], ["Au", "1f", "2/3", "1/3", 0.5], ["Sn", "1d", "1/3", "2/3", 0.5], ["P", "1e", "2/3", "1/3", 0]], "relaxed_in": "r²SCAN", "starting_structure": "a calculated one from the Open Quantum Materials Database"}, "ground_state": {"method": "r²SCAN", "program": "dft", "energy_above_hull_meV_per_atom": 43, "magnetic_order": "none"}, "notes_on_the_results": {"notes": ["At Sn, a coarser mesh of k-points changes the quadrupole splitting by 0.07 mm/s.", "By Löwdin's projections, Sn's valence shell holds 1.46 s and 3.16 p electrons, of which the p orbital along the axis of Vzz holds 1.17 electrons, and the two across it 1.00 each on average. These counts move charge from anions to cations, so they compare only between sites with like neighbours, and to about 0.03 electron. In our tests an imbalance of under 0.2 electron followed the gradient poorly. In a few test crystals an s electron was worth about +3.6 mm/s of shift, and a p electron −0.4."]}, "run_times": {"this_property": ["r²SCAN single point with electric field gradients (6 atoms, 2,916 k-points): 14 s on 16 vCPUs (AMD EPYC).", "r²SCAN single point with electric field gradients (6 atoms, 1,372 k-points): 22 s on 4 vCPUs (AMD EPYC).", "r²SCAN single point (6 atoms, 726 k-points): 28 s on 4 vCPUs (AMD EPYC).", "Together these used 7.1 vCPU-minutes."]}}